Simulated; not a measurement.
{"formula": "Dy2O3", "space_group": "Ia-3", "property": "point defect", "of": {"defect": "As on O's site"}, "method": {"name": "HSE06 supercell at one k-point, with the atoms relaxed from where r²SCAN left them after a search in PBEsol, and corrected for its size, with r²SCAN's changes of energy in a larger supercell of 160 atoms", "program": "VASP 6.6.1, with our DFT code for the band gap and the permittivities, and pydefect 0.10.1 for the correction", "known_error": "This sort of defect wasn't checked systematically, but donors' levels deeper than 0.1 eV were 0.3 eV from measured ones on average, and anion vacancies' 0.5 eV; those tests had no larger supercell and no relaxation in the hybrid. This method failed a later check on impurities of many sorts, though it would have passed without the cases in Ge. It missed 11 of 52 measured levels, and we allowed at most a fifth. With each missed one put at a band edge, it was off by 17% of the gap on average, and a guess of mid-gap by 24%. That leaves out 54 more, which it hadn't settled or hadn't been run for. Of the 33 in hosts other than Ge it missed 2, and was off by 9%, against that guess's 24%."}, "notes": ["The remaining notes are on the crystal's structure and ground state.", "Dy is calculated as trivalent, with its 4f electrons held in the core, so their moment and levels are left out. Its PAW file is pslibrary's, regenerated with an added f projector that was set by agreement with VASP.", "The gap in r²SCAN is usually too narrow, but the 4f levels that are left out, above all Pr's and Tb's, can really lie inside a wide gap, and make the real one narrower still."], "caution": "Some of these results are doubtful; see the notes after them.", "values": {"host_band_gap_eV": 5.48, "stable_charges": [3, 1, -1], "further_charges_may_be_stable": true, "transition_levels": [{"charges": "+3/+1", "above_valence_band_eV": 2.08, "below_conduction_band_eV": 3.4}, {"charges": "+1/-1", "above_valence_band_eV": 3.44, "below_conduction_band_eV": 2.05}]}, "structure": {"cell": {"a": 10.598}, "sites": [["Dy", "8a", 0, 0, 0], ["Dy", "24d", 0.2825, 0, 0.25], ["O", "48e", 0.0986, 0.141, 0.6295]], "relaxed_in": "r²SCAN", "starting_structure": "a calculated one from the Materials Project"}, "ground_state": {"method": "r²SCAN", "program": "our DFT code", "energy_above_hull_meV_per_atom": 0, "magnetic_order_without_4f_moments": "none"}, "notes_on_the_results": {"notes": ["Charges from +3 to −1 were calculated, in a supercell of 80 atoms whose images lie 10.6 Å apart. There, at one mean-value k-point, away from Γ, VASP relaxed 40 defect structures with PBEsol, and then, with r²SCAN, the best at each charge that the defect held. A relaxation stops, often at its first step in the second functional, once it is predicted to gain under 4 meV more in the first or 8 meV in the second, and that gain is counted. One that runs out of steps may have up to 50 meV left. The size correction (after Kumagai and Oba) uses a static permittivity of 12.8.", "VASP then relaxed the perfect cell and five of the defect's structures in HSE06, on the same lattice. The perfect cell's atoms moved by up to 0.01 Å, which gained 0.01 eV, and the defect's structures were given the same moves beforehand. The valence-band top is the perfect cell's highest level, moved by r²SCAN's step from its k-point to the true top, and the gap of 5.5 eV is HSE06's by our DFT code. The 4f electrons of Dy are held in the core, so any band edge, level or trapping that they would bring is left out.", "With r²SCAN, VASP also relaxed the states that are stable or nearly so in a larger supercell, of 160 atoms whose images lie 15.0 Å apart, and corrected them likewise. That changed their energies by +0.10 eV at +3, +0.03 eV at +2, −0.03 eV at +1, −0.06 eV at 0 and −0.06 eV at −1. HSE06 wasn't run in that cell, and its energies at those charges are given the same changes.", "As the Fermi level rises through the gap, the defect's charge goes from +3 to +1, then −1. (+3/+1) lies 2.08 eV above the valence-band top and 3.40 eV below the conduction-band bottom. It takes more than one electron at once (negative U), and there the charge +2 lies 0.26 eV higher. (+1/−1) lies 3.44 eV above the valence-band top and 2.05 eV below the conduction-band bottom. It takes more than one electron at once, but there the charge 0 lies 0.08 eV higher, so near that a negative U isn't shown.", "Counting from the valence-band top, the study from r²SCAN's energies, in the same gap, has (+3/+1) at 2.00 eV; (+1/−1) at 3.38 eV.", "At a charge of −1, it has 4 Dy at 2.53 to 2.93 Å and 2 O at 2.77 to 3.06 Å, where O had 4 Dy at 2.25 to 2.33 Å and 1 O at 2.92 Å, and lies 0.7 Å off the site. At a charge of +1, it has 1 O at 1.90 Å, where O had 4 Dy at 2.25 to 2.33 Å (of which 4 Dy are now 2.63 to 3.77 Å away), and lies 1.4 Å off the site. At a charge of +3, it has 2 O at 1.84 Å, where O had 4 Dy at 2.25 to 2.33 Å (of which 4 Dy are now 2.80 to 4.65 Å away), and lies 2.2 Å off the site.", "The defect's own relaxation in HSE06 gained 0.03 eV at +3, 0.04 eV at +2, 0.02 eV at +1, 0.01 eV at 0 and 0.01 eV at −1.", "The following capture's numbers are only for information, and aren't settled, since one of its two states isn't counted as stable. At a charge of −1 the defect can capture a hole from the valence-band top, which frees 3.36 eV. The atoms then move, by 3.8 amu^½ Å in mass-weighted distance, and give 1.00 eV to phonons, so the emission peaks at 2.36 eV. Of that relaxation, 0.32 eV is the correction for the cell's size, mostly for the ions' polarisation beyond it. The motion and its forces are only those within the cell. By the forces that set off that motion, the phonons' mean energy is 49 meV, and so the Huang–Rhys factor is 20. That makes the band 0.52 eV wide at half its height in the cold, and 0.60 eV at 300 K. The two states' parabolas cross 1.4 eV up, which is the classical barrier to capture without light. Any error in HSE06's gap passes into these energies. This capture is at the level (0/−1), 3.36 eV above the valence-band top and 2.13 eV below the conduction-band bottom. That isn't among the levels above, since the state at a charge of 0 misses being stable by 0.08 eV where it comes nearest. In that state, with one unpaired electron and 61% of the atoms' spin on one As and one O, it has 1 O at 2.37 Å and 3 Dy at 2.56 to 2.69 Å, where O had 4 Dy at 2.25 to 2.33 Å (of which 1 Dy is now 3.28 Å away), and lies 1.0 Å off the site.", "No charge more positive than +3 was calculated, though it may reach one, so a level may be missing. At a charge of +3 it has moved so far that it is really an interstitial beside a vacancy. Only the nearest neighbours are listed, so longer bonds may be left out.", "HSE06 often makes so wide a gap too narrow, by a few tenths of an eV or, in the widest, by over 2 eV, so levels may lie further from one edge or both than is given, and one just inside the true gap may be missed.", "The functionals r²SCAN, HSE06 and DD-RSH-CAM agree that this defect can turn positive (a donor level) or negative (an acceptor level), and that it is stable at a charge of +3, +1 and −1. A level counts here however deep it is, and needn't dope the crystal. Further charges may be stable in each. Of the levels that can be compared, (+3/+1) differs most: r²SCAN, HSE06 and DD-RSH-CAM put it 36%, 38% and 46% of the way up their gaps, and differ by 10% of the gap. These results aren't independent: each hybrid starts from r²SCAN's structures and spins and tries no other charge, and r²SCAN takes HSE06's band edges.", "The remaining notes are on the crystal's structure and ground state.", "Only estimates put some other structures of this formula higher, so one may still be lower. They rest partly on a stored DFT result in VASP's r²SCAN+rVV10, shifted by a fit to the scale of our DFT code's r²SCAN, and partly on a structure that a learned potential relaxed, and DFT didn't."]}, "run_times": {"this_property": ["Our DFT code, r²SCAN single point (40 atoms, 3×3×3 k-mesh): 10 s on 4 vCPUs (AMD EPYC).", "Our DFT code, HSE06 single point with band energies (40 atoms, 2×2×2 k-mesh, bands at 2 k-points): 2.6 min on 16 vCPUs (AMD EPYC).", "Our DFT code, r²SCAN single point with band energies (40 atoms, 32 k-points, bands at 4 k-points): 18 s on 4 vCPUs (AMD EPYC).", "Our DFT code, r²SCAN DFPT Γ-point phonons, permittivity and Born charges with their ground state (40 atoms, 3×3×3 k-mesh): 9.3 min on 16 vCPUs (AMD EPYC).", "pydefect, finite-size charge corrections, 50 runs: 2 to 3 s each on 4 vCPUs (AMD EPYC), summing to 1.8 min.", "Its runs, timed or not, include those on the perfect crystal, and the semilocal search for the defect's structures."]}}